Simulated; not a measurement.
{"formula": "Tl2Cd2TeO6", "space_group": "C2/m", "property": "Bader charges", "method": {"name": "r²SCAN, with Bader's analysis of the density", "program": "our DFT code", "known_error": "In our tests on over 100 crystals, our DFT code's and VASP's mean charges of an element differed by 0.01 e in the median, and by about 0.3 e at most, in perchlorates, where our DFT code's match a calculation with all the electrons."}, "notes": ["A Bader charge is not an oxidation state: in a salt it's usually smaller, and in an alloy it also counts how the atoms share the space.", "Our own script averages the atoms' charges, and gives any maximum of the density on a bond between two like atoms of a non-metal or metalloid to those atoms.", "The values leave out spin–orbit coupling.", "The remaining notes are on the crystal's structure and ground state.", "The gap of an oxide of Zn, Cd, In or tetravalent Sn in r²SCAN is often half the real one."], "structure": {"cell": {"a": 5.765, "b": 9.859, "c": 6.69, "beta": 106.25}, "sites": [["Tl", "4g", 0, 0.173, 0], ["Cd", "4h", 0, 0.336, 0.5], ["Te", "2c", 0, 0, 0.5], ["O", "4i", 0.2181, 0, 0.3207], ["O", "8j", 0.1994, 0.1422, 0.6652]], "relaxed_in": "r²SCAN", "starting_structure": "a calculated one, made by putting other elements into a structure from the Materials Project or the Crystallography Open Database and relaxing it with the learned potential PET-OMat"}, "values": {"mean_charges_e": {"Tl": 0.75, "Cd": 1.3, "Te": 3.31, "O": -1.24}, "mean_basin_volumes_Å3": {"Tl": 27.3, "Cd": 14.9, "Te": 8.8, "O": 14.2}}, "ground_state": {"method": "r²SCAN", "program": "our DFT code", "energy_above_hull_meV_per_atom": 38, "magnetic_order": "none"}, "notes_on_the_results": {"notes": ["The basins leave out 2% of the cell, where the density is under 0.001 electrons per bohr³."]}, "run_times": {"this_property": ["Our DFT code, r²SCAN single point with Bader charges (11 atoms, 245 k-points): 37 s on 4 vCPUs (Intel Xeon)."]}}